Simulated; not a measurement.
{"formula": "Tl3Ce3TiS8", "space_group": "R-3m", "property": "relaxed structure and formation energy", "method": {"name": "r²SCAN+rVV10", "program": "our DFT code"}, "notes": ["A learned potential took the relaxation's first steps, and DFT finished it. No distortion of lower symmetry was looked for, except any that an order of spins or orbitals brings, so the crystal may be unstable against one.", "The values with spin–orbit coupling rest on a further run, with no atom moved and the spins started along c. All the others leave it out. In our tests on six compounds, our DFT code and VASP differed by 0.01 eV per atom on average in the coupling's effect on the formation energy.", "The hull is built from a list of measured and predicted phases of these elements, in the same method. Most of those were relaxed by a learned potential and then loosely by DFT, which in a few left the potential's cell as it was.", "In our tests the cohesive energies of 22 transition metals missed by 0.4 eV per atom on average, and a compound carries its elements' errors in proportion.", "Without spin–orbit coupling, which lowers free atoms of Tl, Pb, Bi and Po, the cohesive energy is too high.", "The states at the Fermi level are averaged over about 0.1 eV.", "A label such as S1 counts that element's sites, in the structure's order.", "Our list of phases has no other structure of this formula, so none was compared.", "r²SCAN leaves the 4f electron of trivalent Ce at the Fermi level, which can make an insulator a metal. A partly filled 4f shell has several states in r²SCAN, and a calculation can end in one that is up to 0.1 eV per atom above the lowest.", "r²SCAN+rVV10 can give a metal moments that are too large, or that the real one lacks, and can choose the wrong order.", "The moment on Ce is the spin alone, without the orbital moment, which opposes the spin and is usually larger."], "caution": "Some of these results are doubtful; see the notes after them.", "values": {"formation_energy_eV_per_atom": -1.591, "energy_above_hull_meV_per_atom": 69, "cohesive_energy_eV_per_atom": 4.9, "band_gap_eV": 0.0, "states_at_fermi_level_per_eV_per_atom": 0.43, "unenhanced_sommerfeld_coefficient_mJ_per_K2_per_mol_of_atoms": 1.0, "density_g_per_cm3": 5.3, "volume_Å3_per_atom": 27.94, "magnetic_order": "ferrimagnetic", "kind_of_order_is_decided_in_this_method": false, "net_moment_μB_per_formula_unit": 1.06, "formation_energy_with_spin_orbit_eV_per_atom": -1.559, "band_gap_with_spin_orbit_eV": 0.0, "states_at_fermi_level_with_spin_orbit_per_eV_per_atom": 0.44, "dimensions_of_bonding": 3, "is_polar": false, "nearest_neighbours_Å": {"Ti–S": 2.5, "Ce–S": 2.81, "Tl–S": 3.17}, "neighbours": {"Tl": "6 S (2 at 3.17 and 4 at 3.19 Å)", "Ce": "6 S (2 at 2.81 and 4 at 2.85 Å) [CeS₆ octahedron, angles 76 to 104°]", "Ti": "6 S at 2.50 Å [TiS₆ octahedron]", "S1": "3 Ce at 2.81 Å and 3 Tl at 3.17 Å", "S2": "1 Ti at 2.50 Å, 2 Ce at 2.85 Å and 2 Tl at 3.19 Å"}, "lowest_mixture_of_other_formulas": [{"formula": "Tl4TiS4", "space_group": "P2_1/c", "share_of_atoms": 0.4, "formation_energy_eV_per_atom": -0.832, "structure_is_from": "the Materials Project"}, {"formula": "Ce2S3", "space_group": "Pnma", "share_of_atoms": 0.333, "formation_energy_eV_per_atom": -2.417, "structure_is_from": "the Materials Project"}, {"formula": "Ce3S5", "space_group": "Pnma", "share_of_atoms": 0.178, "formation_energy_eV_per_atom": -2.321, "structure_is_by_analogy": true}, {"formula": "TlTiS2", "space_group": "P-3m1", "share_of_atoms": 0.089, "formation_energy_eV_per_atom": -1.232, "structure_is_from": "Alexandria"}], "energy_above_that_mixture_meV_per_atom": 69}, "structure": {"cell": {"a": 8.069, "c": 22.301}, "sites": [["Tl", "9d", 0.5, 0, 0.5], ["Ce", "9e", 0.5, 0, 0], ["Ti", "3a", 0, 0, 0], ["S", "6c", 0, 0, 0.2632], ["S", "18h", 0.1477, 0.8523, 0.0634]], "relaxed_in": "r²SCAN+rVV10", "before_relaxation": {"source": "a calculated one from the Alexandria database", "space_group": "R-3m", "cell": {"a": 8.021, "c": 22.739}, "sites": [["Tl", "9d", 0.5, 0, 0.5], ["Ce", "9e", 0.5, 0, 0], ["Ti", "3a", 0, 0, 0], ["S", "6c", 0, 0, 0.2647], ["S", "18h", 0.1518, 0.8482, 0.0624]]}}, "notes_on_the_results": {"notes": ["Through its 6 S, Tl shares edges with 4 Tl, 4 Ce and 2 Ti, and corners with 6 Ce. Through its 6 S, Ce shares edges with 4 Tl, 4 Ce and 2 Ti, and corners with 6 Tl. Through its 6 S, Ti shares edges with 6 Tl and 6 Ce.", "The formation energy is relative to hcp Tl, fcc Ce, ω-Ti (lower in r²SCAN+rVV10 than its usual form) and orthorhombic S₈.", "The magnetic order is undecided, since the states that were compared may fill their orbitals differently.", "Any gap is under 0.05 eV, as the valence and conduction bands touch or nearly do."], "on_the_method": {"known_error": "On compounds with a large volume per atom in our tests, it missed measured formation enthalpies by 0.06 eV per atom and volumes by 1.7% on average. Its competing phases and elements may have used any of our builds. Put on one zero, their energies agreed within 0.13 meV per atom in nine of ten, but about one magnetic run in fifty ended in another state."}}, "run_times": {"relaxation_and_ground_state": ["The learned potential PET-MAD, first guess at the structure, which DFT may not use (15 atoms): 14 s on 4 vCPUs (AMD EPYC).", "Our DFT code, r²SCAN+rVV10 single point (15 atoms, 25 k-points, spin-polarised): 4.8 min on 4 vCPUs (Intel Xeon).", "Our DFT code, r²SCAN+rVV10 single point, 11 runs (spin-polarised, light settings): from 41 s (15 atoms, 100 k-points) to 6.6 min (30 atoms, 54 k-points) on 16 vCPUs (Intel Xeon), summing to 28 min.", "Our DFT code, r²SCAN+rVV10 relaxation, 3 runs (15 atoms, spin-polarised): from 4.5 min (6×6×6 k-mesh, 2 steps) to 7.1 min (6×6×6 k-mesh, 4 steps) on 16 vCPUs, summing to 17 min.", "Our DFT code, r²SCAN+rVV10 relaxation (15 atoms, 6×6×6 k-mesh, spin-polarised, 4 steps): 37 min on 32 vCPUs (Intel Xeon).", "Our DFT code, r²SCAN+rVV10 single point (15 atoms, 108 k-points, light settings): 19 s on 4 vCPUs (Intel Xeon).", "Our DFT code, r²SCAN+rVV10 single point with band energies, 2 runs (15 atoms, 6×6×6 k-mesh, spin-polarised): 5.8 min (bands at 20 k-points) and 9.4 min (bands at 152 k-points) on 16 vCPUs (Intel Xeon).", "Our DFT code, r²SCAN+rVV10 single point with density of states (15 atoms, 48 k-points, 384-point k-mesh for the density of states, spin-polarised): 2.8 min on 16 vCPUs (Intel Xeon).", "Our DFT code, r²SCAN+rVV10+SOC single point with density of states (15 atoms, 48 k-points, 384-point k-mesh for the density of states): 59 min on 16 vCPUs (Intel Xeon).", "Together these used 53 vCPU-hours."]}}